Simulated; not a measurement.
{"material": "amorphous Sb₃₉Ge₂₂Te₃₉", "nominal_atomic_percent": {"Ge": 22.0, "Sb": 39.0, "Te": 39.0}, "how_its_cells_were_made": "A learned potential (a NEP) cooled 6 melts of about 100 atoms (starting temperature 1200 K) at 0.7 to 6.3 K/ps, under 0.3 GPa, and another, PET-MAD, annealed them. VASP, in r²SCAN+rVV10 without spin, then relaxed each glass's atoms and volume at 0 K. The melts were cooled under a load, which was chosen to bring six trial glasses near their measured densities. So fast a quench leaves more disorder than a real glass has, and the composition may really crystallise or unmix.", "cell": "Number 4 of 6. One cell's values scatter about the glass's.", "atoms_in_the_cell": {"Ge": 22, "Sb": 40, "Te": 40}, "structure": {"method": "A learned potential's quench, last relaxed in r²SCAN+rVV10 by our DFT code.", "cubic_cell_side_angstrom": 14.885, "positions_angstrom": {"Ge": [[14.25, 9.95, 14.01], [7.28, 7.92, 3.58], [1.84, 11.77, 2.58], [2.99, 0.89, 1.75], [1.71, 5.62, 11.69], [5.73, 11.47, 9.7], [7.84, 10.23, 2.81], [14.38, 3.07, 13.62], [2.16, 7.96, 7.31], [12.78, 7.31, 0.72], [0.06, 5.46, 13.49], [10.49, 3.21, 4.06], [0.94, 7.38, 3.99], [1.14, 0.11, 0.14], [4.96, 2.72, 4.84], [10.32, 9.68, 3.1], [1.44, 3.97, 9.84], [1.93, 8.01, 1.69], [11.14, 0.86, 4.73], [10.66, 7.01, 5.09], [1.03, 11.45, 13.13], [6.06, 2.99, 14.29]], "Sb": [[9.06, 6.42, 2.21], [2.45, 10.13, 11.32], [11.81, 11.98, 3.4], [3.18, 3.34, 2.9], [7.69, 9.68, 9.12], [13.51, 7.66, 12.8], [12.67, 10.02, 10.42], [5.32, 3.24, 10.5], [3.67, 4.47, 8.43], [8.03, 3.76, 2.83], [13.96, 1.86, 1.11], [13.32, 12.44, 6.59], [10.16, 3.84, 10.04], [12.79, 14.17, 8.82], [14.43, 5.34, 8.41], [6.23, 13.92, 3.03], [4.9, 6.86, 4.23], [7.51, 14.3, 12.51], [12.8, 4.03, 2.83], [6.65, 7.02, 8.49], [12.4, 5.63, 10.49], [13.14, 12.98, 1.07], [8.83, 13.2, 6.24], [6.13, 9.49, 13.36], [6.41, 11.34, 0.77], [4.16, 5.93, 12.71], [14.66, 2.98, 4.78], [11.1, 7.9, 9.21], [12.11, 11.55, 13.69], [10.68, 2.55, 12.62], [4.16, 0.63, 10.65], [10.76, 11.1, 6.88], [9.74, 7.03, 13.11], [9.68, 13.84, 3.52], [14.58, 10.41, 8.23], [13.19, 3.0, 7.25], [1.35, 1.3, 10.46], [5.35, 0.21, 8.04], [0.6, 7.89, 10.63], [1.47, 12.28, 9.63]], "Te": [[13.68, 0.33, 4.28], [4.27, 7.17, 10.15], [8.6, 9.72, 11.8], [3.81, 11.99, 7.95], [3.47, 14.0, 3.75], [13.14, 6.8, 3.54], [5.2, 0.59, 0.37], [2.04, 2.2, 13.47], [6.68, 11.56, 4.84], [7.22, 2.37, 8.61], [8.42, 8.2, 5.98], [12.57, 7.94, 6.82], [10.65, 0.62, 7.39], [2.61, 12.59, 0.02], [10.62, 4.53, 6.33], [7.42, 6.77, 14.75], [6.99, 1.03, 4.96], [4.8, 8.51, 6.59], [3.33, 2.03, 6.79], [7.47, 13.46, 9.58], [5.0, 11.97, 12.19], [10.7, 11.91, 9.6], [11.62, 0.43, 0.57], [3.42, 8.26, 14.24], [11.29, 5.14, 14.85], [13.24, 2.2, 11.43], [6.37, 4.81, 5.56], [5.04, 4.69, 1.32], [8.55, 2.52, 0.31], [1.12, 9.59, 5.36], [0.31, 0.7, 7.8], [14.27, 13.27, 12.24], [10.77, 9.25, 0.48], [10.17, 14.81, 11.66], [8.66, 12.7, 14.52], [0.92, 5.41, 1.03], [8.19, 5.57, 11.06], [14.69, 9.73, 1.67], [3.84, 9.94, 2.58], [1.85, 5.68, 5.79]]}}, "density": {"method": "The volume that VASP's r²SCAN+rVV10 gave after the learned potential's quench.", "known_error": "It was about 4% under the measured density in 32 chalcogenide glasses and films.", "g_per_cm3": 5.83}, "thermal_conductivity": {"method": "Calculated by the harmonic theory of Allen and Feldman, in r²SCAN+rVV10 without spin, by our plane-wave PAW DFT code. That relaxed the cell's atoms again at its volume, to 0.003 eV/Å, and found its force constants by perturbation theory, at 300 eV and Γ. They were interpolated to 4×4×4 wavevectors. The long-ranged forces of the Born charges are left out in this cell, where the filled and empty levels at that k-point, which may be a defect's, lie within 0.5 eV, and the levels there are smeared by 0.05 eV. A mode's diffusivity sums its couplings to the others by the heat flux, and we gave that sum's delta function a Gaussian's standard deviation of 0.29 meV, which is four spacings of the lower half of the modes. The modes have Bose–Einstein statistics, and the structure is frozen at every temperature. Anharmonicity, the long free paths of sound waves, any electrons' heat and a film's interfaces are left out.", "known_error": "It usually reads low, and it failed its check on changes. For about 35 chalcogenide glasses and films at room temperature, it gave a median of about 0.75 of the measured value, and 0.6 to 1.15 for eight in ten. Most bulk selenides read about 0.7, as did Ge₂Sb₂Te₅, the best-measured film, while one laboratory's films and two Te-rich glasses mostly read high. It followed the changes among bulk Ge–Ga–Se glasses, but among like tellurides it did worse than assuming none. Other temperatures are unchecked, and many such glasses soften or crystallise below 600 K.", "at_300_k_w_per_m_k": 0.152, "along_x_y_and_z_at_300_k_w_per_m_k": [0.148, 0.16, 0.148], "by_temperature_w_per_m_k": {"100 K": 0.143, "150 K": 0.148, "200 K": 0.15, "250 K": 0.151, "300 K": 0.152, "400 K": 0.153, "500 K": 0.153, "600 K": 0.153}}, "notes_on_the_results": {"remarks": ["3 of the 6 melts showed Bragg peaks at first, and ended amorphous only when cooled again, faster."]}, "run_times": ["r²SCAN+rVV10 relaxation, perturbation theory and Allen–Feldman sums in our DFT code (102 atoms): 2,970 s on 16 vCPUs (AMD EPYC)."]}